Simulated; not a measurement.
{"formula": "Hf2Pd9Pt", "space_group": "P4/mmm", "property": "electric field gradients and quadrupole couplings", "method": {"name": "r²SCAN", "program": "our DFT code", "known_error": "These runs use's own PAW data, which differ from the ground state's."}, "notes": ["The gradients are for atoms at rest. Vzz is the tensor's principal value of largest size. A coupling is the size of eQVzz/h, for the isotope's tabulated quadrupole moment Q (Stone, IAEA, INDC(NDS)-0833, 2021). A site's number counts its element's sites in the structure's order.", "Spin–orbit coupling is left out, which can move the gradients at and beside Hf and Pt. In our tests it moved some heavy elements' by next to nothing, and Bi's in Bi₂Se₃ by over half.", "We haven't compared a gradient at Pt with measurement, so the known error doesn't cover it."], "caution": "Some of these results are doubtful; see the notes after them.", "values": {"sites": {"Hf": {"Vzz_1e21_V_per_m2": -0.94, "asymmetry": 0.0, "isotope": "177Hf", "quadrupole_coupling_size_MHz": 76.4, "highest_NQR_line_MHz": 16.4}, "Pd1": {"Vzz_1e21_V_per_m2": -1.36, "asymmetry": 0.0, "isotope": "105Pd", "quadrupole_coupling_size_MHz": 21.7, "highest_NQR_line_MHz": 6.52}, "Pd2": {"Vzz_1e21_V_per_m2": -9.61, "asymmetry": 0.37, "isotope": "105Pd", "quadrupole_coupling_size_MHz": 153, "highest_NQR_line_MHz": 44.9}, "Pd3": {"Vzz_1e21_V_per_m2": -9.71, "asymmetry": 0.0, "isotope": "105Pd", "quadrupole_coupling_size_MHz": 155, "highest_NQR_line_MHz": 46.5}, "Pd4": {"Vzz_1e21_V_per_m2": -4.57, "asymmetry": 0.31, "isotope": "105Pd", "quadrupole_coupling_size_MHz": 72.9, "highest_NQR_line_MHz": 21.5}, "Pt": {"Vzz_1e21_V_per_m2": -5.25, "asymmetry": 0.0, "Vzz_axis": "along c"}}}, "structure": {"cell": {"a": 3.964, "c": 11.889}, "sites": [["Hf", "2g", 0, 0, 0.3284], ["Pd", "1c", 0.5, 0.5, 0], ["Pd", "2e", 0, 0.5, 0.5], ["Pd", "2h", 0.5, 0.5, 0.3345], ["Pd", "4i", 0, 0.5, 0.1693], ["Pt", "1a", 0, 0, 0]], "relaxed_in": "r²SCAN", "starting_structure": "a calculated one from the Alexandria database"}, "ground_state": {"method": "r²SCAN", "program": "our DFT code", "energy_above_hull_meV_per_atom": 53, "magnetic_order": "none"}, "notes_on_the_results": {"notes": ["At Pt, a coarser mesh of k-points changes the gradient by 11%.", "By Löwdin's projections in our DFT code, Pt's d orbitals hold 9.08 electrons, and dxy + dx²−y² − (dxz + dyz)/2 − dz² is −0.10, with z along the axis of Vzz. These counts move charge from anions to cations, so they compare only between sites with like neighbours, and to about 0.03 electron. A positive imbalance makes Vzz more positive, but uneven p orbitals, which aren't counted, often outweigh it.", "The gradient at Pd1, Pd2, Pd3, Pd4 and Pt is what is left of large parts that cancel. In our repeats of gradients over 0.3 × 10²¹ V/m² that passed our other checks, our DFT code's and VASP's sizes differed by over a quarter at 3 of 36 sites of Pd.", "At Hf, Pd1, Pd2, Pd3 and Pd4, a coarser mesh of k-points may change the gradient by up to a quarter, or by 0.04 × 10²¹ V/m² where it is small."]}, "run_times": {"this_property": ["Our DFT code, r²SCAN single point with electric field gradients (12 atoms, 1,014 k-points): 2.3 min on 4 vCPUs (Intel Xeon).", "Our DFT code, r²SCAN single point with electric field gradients on a coarser k-mesh as a check (12 atoms, 486 k-points): 92 s on 4 vCPUs (Intel Xeon).", "Our DFT code, r²SCAN single point (12 atoms, 486 k-points): 70 s on 4 vCPUs (Intel Xeon).", "Together these used 20 vCPU-minutes."]}}